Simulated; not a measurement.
{"formula": "TiSnO4", "space_group": "Cm", "property": "point defect", "of": {"defect": "Sn on Ti's site", "site": ["Ti", "2a", 0, 0, 0]}, "method": {"name": "DD-RSH-CAM supercell at one k-point, with the atoms held where r²SCAN left them after a search in PBEsol, and corrected for its size", "program": "VASP 6.6.1, with our DFT code for the band gap and the permittivities, and pydefect 0.10.1 for the correction"}, "notes": ["VASP then ran DD-RSH-CAM on three of the defect's structures and on the perfect cell, with the atoms held. Those are the states that were stable in r²SCAN or might become so, and the hybrid hasn't tested any other charge. The valence-band top is the perfect cell's highest level, moved by r²SCAN's step from its k-point to the true top, and the gap of 4.8 eV is DD-RSH-CAM's by our DFT code. These values leave out spin–orbit coupling, which hardly changes the ground state's gap. DD-RSH-CAM's share of exact exchange falls from 100% at short range to 20% at long range, which is the inverse of the crystal's electronic permittivity, and is half way between at 0.3 Å. Where a band edge is made of d levels whose shell isn't full, DD-RSH-CAM's gap can be far too wide: by 1 to 3 eV in the monoxides from MnO to NiO (Liu et al., 2020, J. Phys.: Condens. Matter 32, 015502). In our tests it is 0.7 eV too wide in TiO₂, whose shell is empty, and in LiCoO₂, whose cobalt has no moment, it is 6.5 eV where HSE06 gives 4.2.", "An electron that might trap itself beside it wasn't sought. This Sn has no valence electron left to give once the defect's charge is 0, so at +2 the further holes are on the host's atoms. Only the nearest neighbours are listed, so longer bonds may be left out.", "The remaining notes are on the crystal's structure and ground state.", "The gap in r²SCAN is typically 20 to 30% too narrow, by our tests."], "caution": "Some of these results are doubtful; see the notes after them.", "values": {"host_band_gap_eV": 4.85, "stable_charges": null, "transition_levels": [{"charges": "+2/+1", "above_valence_band_eV": null, "below_conduction_band_eV": null}, {"charges": "+1/0", "above_valence_band_eV": null, "below_conduction_band_eV": null}]}, "structure": {"cell": {"a": 9.078, "b": 6.603, "c": 7.346, "beta": 112.33}, "sites": [["Ti", "2a", 0, 0, 0], ["Ti", "2a", 0.02, 0, 0.5073], ["Ti", "2a", 0.3414, 0, 0.8175], ["Sn", "2a", 0.343, 0, 0.317], ["Sn", "2a", 0.6761, 0, 0.1499], ["Sn", "2a", 0.6811, 0, 0.6532], ["O", "2a", 0.1153, 0, 0.7772], ["O", "2a", 0.2446, 0, 0.5303], ["O", "2a", 0.4383, 0, 0.1052], ["O", "2a", 0.5667, 0, 0.8463], ["O", "2a", 0.7909, 0, 0.4534], ["O", "2a", 0.9136, 0, 0.1893], ["O", "4b", 0.0144, 0.297, 0.4802], ["O", "4b", 0.1692, 0.1922, 0.1442], ["O", "4b", 0.351, 0.3019, 0.829]], "relaxed_in": "r²SCAN", "starting_structure": "a calculated one from the Materials Project"}, "ground_state": {"method": "r²SCAN", "program": "our DFT code", "energy_above_hull_meV_per_atom": 34, "magnetic_order": "none"}, "notes_on_the_results": {"notes": ["Charges from +2 to −2 were calculated, in a supercell of 90 atoms whose images lie 9.9 Å apart. There, at one mean-value k-point, away from Γ, VASP relaxed 19 defect structures with PBEsol, and then, with r²SCAN, the best at each charge that the defect held. A relaxation stops, often at its first step in the second functional, once it is predicted to gain under 4 meV more in the first or 8 meV in the second, and that gain is counted. One that runs out of steps may have up to 50 meV left. The size correction (after Kumagai and Oba) uses a static permittivity of 19 to 59 by axis. Of three sites it is on the one that is lowest at a charge of 0, by 0.15 and 0.19 eV in PBEsol. Its other charges were started only there, and on another site its levels may differ.", "The study in r²SCAN has these doubts. A hole traps itself beside it by 0.36 eV, and in the perfect crystal by 0.37 eV, so the defect hardly binds it, and the energy and levels at a charge of +1 aren't counted. The hybrid ran only on its structures, so a level beside a charge of +1 isn't settled here either.", "As the Fermi level rises through the gap, the defect's charge seems to go from +2 to +1, then 0. (+2/+1) isn't settled, and came out 0.51 eV above the valence-band top and 4.33 eV below the conduction-band bottom. (+1/0) isn't settled, and came out 1.14 eV above the valence-band top and 3.71 eV below the conduction-band bottom. No negative state was found to be stable in the gap.", "Counting from the valence-band top, the study from r²SCAN's energies, in HSE06's gap of 3.7 eV, has (+1/0) at 0.36 eV. That puts (+1/0) 3.31 eV below HSE06's conduction-band bottom. That study's energy at a charge of +1 isn't plain r²SCAN's, whose self-interaction tends to spread a carrier. The trapped hole's energy is taken from its orbital, as calculated in the same structure without that carrier. Not all of that study's levels are settled.", "At a charge of 0, it has 6 O at 2.03 to 2.10 Å, where Ti had 6 O at 1.84 to 2.25 Å. At a charge of +1, with one unpaired electron and 83% of the atoms' spin on one O, it has 6 O at 2.03 to 2.13 Å, where Ti had 5 O at 1.84 to 1.96 Å, and lies 0.3 Å off the site. At a charge of +2, it has 6 O at 1.97 to 2.18 Å, where Ti had 5 O at 1.84 to 1.96 Å, and lies 0.4 Å off the site, and one O atom has moved 1.0 Å off its site, and two O have formed a bond of 1.54 Å.", "At a charge of +2, DD-RSH-CAM leaves a force of 1.1 eV/Å, net of any in the perfect cell, on an atom, so that state might gain up to some tenths of an eV by relaxing. With self-interaction taken out, the study in r²SCAN traps a hole 0.36 eV from the valence-band top, at a charge of +1. Methods can differ by half an eV or more on such a carrier, even on one structure.", "The remaining notes are on the crystal's structure and ground state.", "Another structure of this formula, one from the Materials Project in space group Cmmm, lies 9 meV per atom below the crystal."], "on_the_method": {"known_error": "This sort of defect wasn't checked systematically, but donors' levels deeper than 0.1 eV were 0.4 eV from measured ones on average, and anion vacancies' 0.2 eV."}}, "run_times": {"this_property": ["Our DFT code, r²SCAN DFPT permittivity and Born charges with their ground state (18 atoms, 75 k-points, further k-points of its own for the field's response): 32 s on 16 vCPUs (AMD EPYC).", "Our DFT code, RPA@r²SCAN dielectric matrix at one q-point with its ground state (18 atoms, 4 k-points, 850 empty bands, 150 eV screening cutoff): 19 s on 16 vCPUs (AMD EPYC).", "Our DFT code, DD-RSH-CAM single point (18 atoms, 48 k-points): 63 s on 16 vCPUs (AMD EPYC).", "Our DFT code, r²SCAN single point (18 atoms, 48 k-points): 13 s on 4 vCPUs (AMD EPYC).", "Our DFT code, HSE06 single point (18 atoms, 48 k-points): 56 s on 16 vCPUs (AMD EPYC).", "Our DFT code, r²SCAN single point with band energies (18 atoms, 100 k-points, bands at 4 k-points): 22 s on 4 vCPUs (AMD EPYC).", "Our DFT code, r²SCAN DFPT Γ-point phonons, permittivity and Born charges with their ground state (18 atoms, 75 k-points, further k-points of its own for the field's response): 65 s on 16 vCPUs (AMD EPYC).", "pydefect, finite-size charge corrections, 22 runs: 2 to 9 s each on 4 vCPUs, summing to 68 s.", "Its runs, timed or not, include those on the perfect crystal, and the semilocal search for the defect's structures."]}}